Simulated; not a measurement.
{"formula": "SrCa2(TeO3)3", "space_group": "P2_1", "property": "Raman spectrum", "method": {"name": "harmonic modes at Γ, from force constants, Born charges and Raman tensors by perturbation theory in r²SCAN, with Placzek's formula for a powder's areas at 532 nm and 300 K, off resonance", "program": "The DFT code, with our own scripts for the modes, their symmetries and their areas", "known_error": "In our tests on 40 insulators, half of 110 measured Raman lines were met within 1.4%, and nine in ten within 7%; the line of largest area was the one that is measured strongest in 8 of 10 crystals (whose spectra we took from memory), and no efficiency was set against a measured one."}, "notes": ["Strongest means of largest area. Widths aren't calculated, and a narrow line may stand taller.", "Only a few kinds of bond are examined in naming a mode's motion, so it may also stretch others.", "Polar modes are given at their transverse frequencies, with only the Raman area that is scattered within about 15 cm⁻¹ of those. Their longitudinal and oblique waves scatter at other frequencies, and are left out of the lines, the total and the shares.", "Stability away from Γ wasn't calculated.", "The values leave out spin–orbit coupling.", "The remaining notes are on the crystal's structure and ground state.", "The gap in r²SCAN is typically 20 to 30% too narrow, by our tests."], "values": {"lines_allowed_by_symmetry": 87, "strongest_line_cm-1": 802, "strongest_line_percent_of_area": 23, "strongest_line_efficiency_1e-9_per_cm_per_sr": 180, "total_efficiency_1e-9_per_cm_per_sr": 790, "lines": [{"frequency_cm-1": 44, "symmetry": "B", "area_percent_of_strongest": null, "kinetic_energy_and_motion": "Te 55%, O 25%; shifts TeO₃ groups"}, {"frequency_cm-1": 55, "symmetry": "B", "area_percent_of_strongest": 8, "kinetic_energy_and_motion": "Te 63%, O 32%; shifts TeO₃ groups"}, {"frequency_cm-1": 57, "symmetry": "A", "area_percent_of_strongest": 1, "kinetic_energy_and_motion": "Te 56%, O 35%; shifts TeO₃ groups"}, {"frequency_cm-1": 62, "symmetry": "A", "area_percent_of_strongest": 10, "kinetic_energy_and_motion": "Te 63%, O 20%; shifts TeO₃ groups"}, {"frequency_cm-1": 65, "symmetry": "A", "area_percent_of_strongest": 2, "kinetic_energy_and_motion": "O 47%, Te 40%"}, {"frequency_cm-1": 72, "symmetry": "B", "area_percent_of_strongest": "<1", "kinetic_energy_and_motion": "Te 58%, O 25%; shifts TeO₃ groups"}, {"frequency_cm-1": 74, "symmetry": "A", "area_percent_of_strongest": 4, "kinetic_energy_and_motion": "Te 55%, O 38%; shifts TeO₃ groups"}, {"frequency_cm-1": 79, "symmetry": "B", "area_percent_of_strongest": 3, "kinetic_energy_and_motion": "Te 51%, Sr 22%, O 21%; shifts TeO₃ groups"}, {"frequency_cm-1": 81, "symmetry": "A", "area_percent_of_strongest": 7, "kinetic_energy_and_motion": "Te 64%, O 24%; shifts TeO₃ groups"}, {"frequency_cm-1": 84, "symmetry": "B", "area_percent_of_strongest": 2, "kinetic_energy_and_motion": "Te 67%, O 20%; shifts TeO₃ groups"}, {"frequency_cm-1": 86, "symmetry": "A", "area_percent_of_strongest": 2, "kinetic_energy_and_motion": "Te 57%, Sr 21%, O 20%; shifts TeO₃ groups"}, {"frequency_cm-1": 96, "symmetry": "B", "area_percent_of_strongest": 4, "kinetic_energy_and_motion": "Te 56%, O 35%; shifts TeO₃ groups"}, {"frequency_cm-1": 100, "symmetry": "A", "area_percent_of_strongest": 4, "kinetic_energy_and_motion": "Te 52%, O 42%; shifts TeO₃ groups"}, {"frequency_cm-1": 105, "symmetry": "B", "area_percent_of_strongest": 3, "kinetic_energy_and_motion": "Te 46%, O 38%"}, {"frequency_cm-1": 111, "symmetry": "A", "area_percent_of_strongest": 6, "kinetic_energy_and_motion": "Te 60%, O 29%; shifts TeO₃ groups"}, {"frequency_cm-1": 116, "symmetry": "B", "area_percent_of_strongest": 3, "kinetic_energy_and_motion": "Te 34%, Sr 31%, O 27%"}, {"frequency_cm-1": 118, "symmetry": "A", "area_percent_of_strongest": 17, "kinetic_energy_and_motion": "Te 53%, O 39%; shifts TeO₃ groups"}, {"frequency_cm-1": 122, "symmetry": "B", "area_percent_of_strongest": 2, "kinetic_energy_and_motion": "Te 51%, O 32%; shifts TeO₃ groups"}, {"frequency_cm-1": 125, "symmetry": "A", "area_percent_of_strongest": 3, "kinetic_energy_and_motion": "O 37%, Te 26%, Sr 25%"}, {"frequency_cm-1": 130, "symmetry": "B", "area_percent_of_strongest": 5, "kinetic_energy_and_motion": "O 66%, Te 17%; turns TeO₃ groups"}, {"frequency_cm-1": 131, "symmetry": "A", "area_percent_of_strongest": 5, "kinetic_energy_and_motion": "Sr 58%, O 23%"}, {"frequency_cm-1": 136, "symmetry": "B", "area_percent_of_strongest": 6, "kinetic_energy_and_motion": "O 53%, Sr 27%, Te 18%"}, {"frequency_cm-1": 139, "symmetry": "A", "area_percent_of_strongest": 2, "kinetic_energy_and_motion": "Sr 34%, O 29%, Te 25%"}, {"frequency_cm-1": 141, "symmetry": "A", "area_percent_of_strongest": 3, "kinetic_energy_and_motion": "O 35%, Te 29%, Sr 25%"}, {"frequency_cm-1": 145, "symmetry": "B", "area_percent_of_strongest": 2, "kinetic_energy_and_motion": "Sr 46%, O 31%"}, {"frequency_cm-1": 151, "symmetry": "B", "area_percent_of_strongest": 3, "kinetic_energy_and_motion": "O 51%, Ca 25%"}, {"frequency_cm-1": 154, "symmetry": "A", "area_percent_of_strongest": 4, "kinetic_energy_and_motion": "O 61%; turns TeO₃ groups"}, {"frequency_cm-1": 167, "symmetry": "B", "area_percent_of_strongest": "<1", "kinetic_energy_and_motion": "O 69%; turns TeO₃ groups"}, {"frequency_cm-1": 177, "symmetry": "A", "area_percent_of_strongest": 2, "kinetic_energy_and_motion": "O 66%, Te 21%; turns TeO₃ groups"}, {"frequency_cm-1": 178, "symmetry": "B", "area_percent_of_strongest": 1, "kinetic_energy_and_motion": "O 47%, Ca 25%, Sr 17%"}, {"frequency_cm-1": 183, "symmetry": "A", "area_percent_of_strongest": 2, "kinetic_energy_and_motion": "O 68%; turns TeO₃ groups"}, {"frequency_cm-1": 188, "symmetry": "A", "area_percent_of_strongest": 1, "kinetic_energy_and_motion": "Ca 58%, O 34%"}, {"frequency_cm-1": 188, "symmetry": "A", "area_percent_of_strongest": 3, "kinetic_energy_and_motion": "O 54%, Ca 30%"}, {"frequency_cm-1": 190, "symmetry": "B", "area_percent_of_strongest": "<1", "kinetic_energy_and_motion": "O 40%, Sr 26%, Ca 20%"}, {"frequency_cm-1": 203, "symmetry": "A", "area_percent_of_strongest": 2, "kinetic_energy_and_motion": "O 53%, Ca 36%"}, {"frequency_cm-1": 205, "symmetry": "B", "area_percent_of_strongest": "<1", "kinetic_energy_and_motion": "O 58%, Ca 29%"}, {"frequency_cm-1": 206, "symmetry": "A", "area_percent_of_strongest": 1, "kinetic_energy_and_motion": "Ca 55%, O 34%"}, {"frequency_cm-1": 213, "symmetry": "B", "area_percent_of_strongest": 2, "kinetic_energy_and_motion": "O 67%, Ca 26%; turns TeO₃ groups"}, {"frequency_cm-1": 215, "symmetry": "B", "area_percent_of_strongest": 1, "kinetic_energy_and_motion": "Ca 46%, O 40%"}, {"frequency_cm-1": 217, "symmetry": "A", "area_percent_of_strongest": 1, "kinetic_energy_and_motion": "Ca 49%, O 36%"}, {"frequency_cm-1": 218, "symmetry": "A", "area_percent_of_strongest": 2, "kinetic_energy_and_motion": "O 54%, Ca 33%"}, {"frequency_cm-1": 230, "symmetry": "B", "area_percent_of_strongest": 2, "kinetic_energy_and_motion": "O 61%, Ca 26%; turns TeO₃ groups"}, {"frequency_cm-1": 230, "symmetry": "A", "area_percent_of_strongest": 2, "kinetic_energy_and_motion": "O 51%, Ca 35%"}, {"frequency_cm-1": 232, "symmetry": "A", "area_percent_of_strongest": 1, "kinetic_energy_and_motion": "Ca 56%, O 33%"}, {"frequency_cm-1": 247, "symmetry": "B", "area_percent_of_strongest": "<1", "kinetic_energy_and_motion": "O 63%, Ca 32%; turns TeO₃ groups"}, {"frequency_cm-1": 255, "symmetry": "B", "area_percent_of_strongest": "<1", "kinetic_energy_and_motion": "Ca 58%, O 25%"}, {"frequency_cm-1": 259, "symmetry": "B", "area_percent_of_strongest": "<1", "kinetic_energy_and_motion": "O 56%, Ca 36%"}, {"frequency_cm-1": 273, "symmetry": "A", "area_percent_of_strongest": 7, "kinetic_energy_and_motion": "O 53%, Ca 44%"}, {"frequency_cm-1": 275, "symmetry": "B", "area_percent_of_strongest": 3, "kinetic_energy_and_motion": "Ca 69%, O 25%"}, {"frequency_cm-1": 281, "symmetry": "B", "area_percent_of_strongest": 2, "kinetic_energy_and_motion": "Ca 54%, O 40%"}, {"frequency_cm-1": 283, "symmetry": "A", "area_percent_of_strongest": 2, "kinetic_energy_and_motion": "Ca 52%, O 41%"}, {"frequency_cm-1": 299, "symmetry": "A", "area_percent_of_strongest": 3, "kinetic_energy_and_motion": "O 90%; bends TeO₃ groups"}, {"frequency_cm-1": 302, "symmetry": "B", "area_percent_of_strongest": 7, "kinetic_energy_and_motion": "O 89%; bends TeO₃ groups"}, {"frequency_cm-1": 325, "symmetry": "B", "area_percent_of_strongest": 4, "kinetic_energy_and_motion": "O 90%; bends TeO₃ groups"}, {"frequency_cm-1": 328, "symmetry": "A", "area_percent_of_strongest": 4, "kinetic_energy_and_motion": "O 93%; bends TeO₃ groups"}, {"frequency_cm-1": 343, "symmetry": "A", "area_percent_of_strongest": 4, "kinetic_energy_and_motion": "O 88%; bends TeO₃ groups"}, {"frequency_cm-1": 351, "symmetry": "A", "area_percent_of_strongest": 1, "kinetic_energy_and_motion": "O 94%; bends TeO₃ groups"}, {"frequency_cm-1": 352, "symmetry": "B", "area_percent_of_strongest": 2, "kinetic_energy_and_motion": "O 89%; bends TeO₃ groups"}, {"frequency_cm-1": 355, "symmetry": "B", "area_percent_of_strongest": 2, "kinetic_energy_and_motion": "O 89%; bends TeO₃ groups"}, {"frequency_cm-1": 367, "symmetry": "B", "area_percent_of_strongest": 1, "kinetic_energy_and_motion": "O 88%; bends TeO₃ groups"}, {"frequency_cm-1": 368, "symmetry": "A", "area_percent_of_strongest": 3, "kinetic_energy_and_motion": "O 92%; bends TeO₃ groups"}, {"frequency_cm-1": 379, "symmetry": "A", "area_percent_of_strongest": 7, "kinetic_energy_and_motion": "O 89%; bends TeO₃ groups"}, {"frequency_cm-1": 382, "symmetry": "B", "area_percent_of_strongest": 3, "kinetic_energy_and_motion": "O 86%; bends TeO₃ groups"}, {"frequency_cm-1": 384, "symmetry": "A", "area_percent_of_strongest": 4, "kinetic_energy_and_motion": "O 93%; bends TeO₃ groups"}, {"frequency_cm-1": 397, "symmetry": "B", "area_percent_of_strongest": 2, "kinetic_energy_and_motion": "O 82%; bends TeO₃ groups"}, {"frequency_cm-1": 413, "symmetry": "B", "area_percent_of_strongest": 1, "kinetic_energy_and_motion": "O 93%; bends TeO₃ groups"}, {"frequency_cm-1": 417, "symmetry": "A", "area_percent_of_strongest": 3, "kinetic_energy_and_motion": "O 85%; bends TeO₃ groups"}, {"frequency_cm-1": 435, "symmetry": "B", "area_percent_of_strongest": 2, "kinetic_energy_and_motion": "O 88%; bends TeO₃ groups"}, {"frequency_cm-1": 440, "symmetry": "A", "area_percent_of_strongest": 6, "kinetic_energy_and_motion": "O 84%; bends TeO₃ groups"}, {"frequency_cm-1": 677, "symmetry": "A", "area_percent_of_strongest": 2, "kinetic_energy_and_motion": "O 90%; stretches Te–O antisymmetrically"}, {"frequency_cm-1": 683, "symmetry": "B", "area_percent_of_strongest": 8, "kinetic_energy_and_motion": "O 90%; stretches Te–O antisymmetrically"}, {"frequency_cm-1": 686, "symmetry": "A", "area_percent_of_strongest": 2, "kinetic_energy_and_motion": "O 90%; stretches Te–O antisymmetrically"}, {"frequency_cm-1": 687, "symmetry": "B", "area_percent_of_strongest": 1, "kinetic_energy_and_motion": "O 90%; stretches Te–O antisymmetrically"}, {"frequency_cm-1": 688, "symmetry": "B", "area_percent_of_strongest": 6, "kinetic_energy_and_motion": "O 90%; stretches Te–O antisymmetrically"}, {"frequency_cm-1": 691, "symmetry": "A", "area_percent_of_strongest": 2, "kinetic_energy_and_motion": "O 89%; stretches Te–O antisymmetrically"}, {"frequency_cm-1": 698, "symmetry": "A", "area_percent_of_strongest": 3, "kinetic_energy_and_motion": "O 89%; stretches Te–O antisymmetrically"}, {"frequency_cm-1": 711, "symmetry": "B", "area_percent_of_strongest": 11, "kinetic_energy_and_motion": "O 89%; stretches Te–O antisymmetrically"}, {"frequency_cm-1": 728, "symmetry": "A", "area_percent_of_strongest": 6, "kinetic_energy_and_motion": "O 89%; stretches Te–O antisymmetrically"}, {"frequency_cm-1": 730, "symmetry": "B", "area_percent_of_strongest": 4, "kinetic_energy_and_motion": "O 89%; stretches Te–O antisymmetrically"}, {"frequency_cm-1": 746, "symmetry": "B", "area_percent_of_strongest": 3, "kinetic_energy_and_motion": "O 90%; stretches Te–O antisymmetrically"}, {"frequency_cm-1": 749, "symmetry": "A", "area_percent_of_strongest": 10, "kinetic_energy_and_motion": "O 91%; stretches Te–O"}, {"frequency_cm-1": 765, "symmetry": "B", "area_percent_of_strongest": 5, "kinetic_energy_and_motion": "O 93%; stretches Te–O"}, {"frequency_cm-1": 769, "symmetry": "A", "area_percent_of_strongest": 49, "kinetic_energy_and_motion": "O 91%; stretches Te–O"}, {"frequency_cm-1": 783, "symmetry": "B", "area_percent_of_strongest": 4, "kinetic_energy_and_motion": "O 93%; stretches Te–O"}, {"frequency_cm-1": 786, "symmetry": "A", "area_percent_of_strongest": 13, "kinetic_energy_and_motion": "O 93%; stretches Te–O symmetrically"}, {"frequency_cm-1": 792, "symmetry": "B", "area_percent_of_strongest": "<1", "kinetic_energy_and_motion": "O 92%; stretches Te–O symmetrically"}, {"frequency_cm-1": 802, "symmetry": "A", "area_percent_of_strongest": 100, "kinetic_energy_and_motion": "O 92%; stretches Te–O"}], "optical_modes_by_where_symmetry_allows_them": {"Raman and infrared": "44A + 43B"}, "mean_electronic_permittivity": 3.22}, "structure": {"cell": {"a": 8.726, "b": 5.718, "c": 11.349, "beta": 109.95}, "sites": [["Sr", "2a", 0.0057, 0, 0.1392], ["Ca", "2a", 0.0205, 0.9427, 0.6155], ["Ca", "2a", 0.302, 0.9937, 0.9482], ["Te", "2a", 0.2585, 0.4967, 0.1712], ["Te", "2a", 0.3072, 0.9174, 0.4798], ["Te", "2a", 0.3325, 0.4389, 0.7534], ["O", "2a", 0.0773, 0.4323, 0.2172], ["O", "2a", 0.1598, 0.1483, 0.4845], ["O", "2a", 0.1629, 0.2394, 0.7538], ["O", "2a", 0.1714, 0.7312, 0.0522], ["O", "2a", 0.1819, 0.6822, 0.5158], ["O", "2a", 0.2038, 0.2553, 0.0514], ["O", "2a", 0.2358, 0.7094, 0.7911], ["O", "2a", 0.2655, 0.8826, 0.3095], ["O", "2a", 0.4633, 0.3389, 0.9137]], "relaxed_in": "r²SCAN", "starting_structure": "a calculated one from the Materials Project"}, "ground_state": {"method": "r²SCAN", "program": "dft", "energy_above_hull_meV_per_atom": 6, "magnetic_order": "none"}, "notes_on_the_results": {"notes": ["Its lines under 50 cm⁻¹ aren't counted among the strongest, in the shares or in the efficiencies. They lie close to the laser's own line, and their areas go nearly as the inverse square of an unsure frequency. As calculated, and in percent of the strongest line above 50 cm⁻¹, the area is 9 at 44 cm⁻¹.", "In the vibration at 802 cm⁻¹, with the largest move of an atom taken as 0.1 Å, the first-order changes of length include 0.00 to +0.11 Å for Te–O (1.85 to 1.88 Å long, and changing most at 1.86), −0.09 to 0.00 Å for Ca–O (2.24 to 2.59 Å long, and changing most at 2.32) and −0.02 to 0.00 Å for Sr–O (2.52 to 2.76 Å long, and changing most at 2.52).", "For the three strongest lines above 50 cm⁻¹, the sites with at least 15% of the kinetic energy are: O2 (47%) and O5 (25%) in the A line at 802 cm⁻¹; O9 (35%), O3 (18%), O7 (17%) and O8 (16%) in the A line at 769 cm⁻¹; Te1 (25%) and Te3 (18%) in the A line at 118 cm⁻¹. An element's sites are numbered in the structure's order."]}, "run_times": {"this_property": ["r²SCAN DFPT Γ-point phonons, permittivity and Born charges with their ground state (30 atoms, 24 k-points, further k-points of its own for the field's response): 2.4 min on 16 vCPUs (Intel Xeon).", "r²SCAN DFPT Raman tensors and χ⁽²⁾ with their ground state (30 atoms, 12 k-points, 24-point k-mesh for the density and further k-points of its own for the field's response): 4.1 min on 16 vCPUs (Intel Xeon).", "Together these used 1.7 vCPU-hours."]}}